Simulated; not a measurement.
{"material": "amorphous Al₇₀Mg₃₀ oxide", "nominal_atomic_percent": {"Al": 29.79, "Mg": 12.77, "O": 57.45}, "how_its_cells_were_made": "The learned potential PET-MAD-S 1.6 cooled 6 melts of about 101 atoms (starting temperature 3000 to 3600 K) at 66 to 78 K/ps, with its pressure corrected to DFT's, to 45% of their starting temperature, and then to 300 K in a few ps. VASP, in r²SCAN+rVV10 without spin, then relaxed each glass's atoms and volume at 0 K. Springs kept the hot anions from pairing. So fast a quench leaves more disorder than a real glass has, and the composition may really crystallise or unmix.", "cell": "Number 5 of 6. One cell's values scatter about the glass's.", "atoms_in_the_cell": {"Al": 30, "Mg": 12, "O": 57}, "structure": {"method": "A learned potential's quench, last relaxed in r²SCAN+rVV10 by our DFT code.", "cubic_cell_side_angstrom": 10.245, "positions_angstrom": {"Al": [[1.05, 5.83, 5.78], [7.82, 3.17, 6.68], [5.49, 0.5, 3.02], [5.99, 4.28, 3.8], [0.79, 3.4, 9.27], [2.25, 5.75, 2.13], [3.59, 4.98, 5.15], [3.12, 0.64, 7.84], [10.11, 1.28, 7.58], [8.32, 3.49, 9.39], [2.17, 0.38, 3.07], [9.12, 7.51, 4.69], [8.68, 4.91, 4.66], [3.24, 3.07, 3.14], [7.26, 10.01, 5.19], [0.66, 8.28, 1.82], [7.28, 5.4, 1.69], [1.01, 9.68, 5.8], [8.89, 5.71, 7.55], [3.84, 0.02, 0.59], [7.95, 2.21, 3.42], [8.24, 9.42, 2.75], [4.95, 1.94, 5.82], [5.64, 2.73, 0.94], [2.95, 7.9, 4.09], [5.99, 9.28, 7.64], [6.87, 7.32, 9.53], [9.92, 3.77, 1.57], [3.91, 7.1, 9.95], [2.6, 3.6, 7.32]], "Mg": [[3.81, 6.96, 7.17], [5.78, 1.85, 8.73], [1.56, 8.91, 8.95], [1.01, 6.16, 9.24], [0.55, 2.74, 4.92], [8.9, 8.76, 7.72], [0.06, 0.53, 0.36], [6.09, 7.19, 5.03], [5.55, 4.72, 8.1], [3.51, 4.15, 0.16], [7.07, 0.23, 0.42], [5.42, 7.92, 2.02]], "O": [[7.48, 9.88, 6.87], [1.93, 7.36, 2.73], [2.23, 4.35, 8.97], [3.83, 0.3, 2.44], [5.24, 1.0, 0.28], [1.27, 2.3, 7.99], [0.06, 2.51, 0.34], [2.15, 9.62, 7.12], [10.18, 5.97, 4.43], [1.26, 9.97, 1.76], [2.69, 7.28, 8.71], [5.06, 3.51, 9.53], [5.24, 5.48, 4.79], [0.67, 7.78, 0.16], [2.65, 6.69, 5.43], [7.52, 4.5, 7.95], [7.3, 3.35, 4.68], [9.34, 3.84, 5.94], [8.3, 7.05, 8.55], [7.23, 2.3, 10.11], [8.28, 0.6, 4.01], [9.78, 4.55, 8.92], [6.84, 6.93, 1.0], [6.15, 2.6, 6.89], [3.43, 2.09, 6.78], [8.76, 10.2, 1.28], [4.53, 3.06, 4.42], [4.62, 7.91, 3.75], [5.65, 0.57, 4.83], [2.09, 9.45, 4.4], [1.93, 2.02, 3.62], [1.84, 4.19, 5.78], [2.66, 0.31, 9.55], [3.81, 2.85, 1.54], [3.92, 4.85, 6.96], [9.95, 8.53, 5.89], [0.23, 1.02, 5.88], [8.7, 2.23, 7.95], [4.22, 8.55, 0.59], [9.44, 3.16, 3.16], [6.45, 1.92, 2.5], [5.37, 7.99, 6.67], [6.49, 9.52, 2.26], [9.55, 8.21, 2.99], [7.6, 5.55, 3.4], [10.1, 10.09, 8.64], [2.88, 4.78, 3.46], [4.86, 0.35, 7.76], [8.16, 6.25, 5.86], [8.44, 4.44, 0.82], [1.03, 4.82, 1.34], [3.49, 5.92, 0.91], [6.7, 9.05, 9.25], [0.37, 6.26, 7.3], [5.33, 6.51, 9.02], [7.54, 8.45, 4.41], [5.92, 4.31, 1.99]]}}, "density": {"method": "The volume that VASP's r²SCAN+rVV10 gave after the learned potential's quench.", "known_error": "It was 4% from the measured density (root mean square) in 45 oxide glasses and dense films.", "g_per_cm3": 3.11}, "thermal_conductivity": {"method": "Calculated by the harmonic theory of Allen and Feldman, in r²SCAN+rVV10 without spin, by our plane-wave PAW DFT code. That relaxed the cell's atoms again at its volume, to 0.003 eV/Å, and found its force constants by perturbation theory, at 500 eV and Γ. They were interpolated to 4×4×4 wavevectors, with the long-ranged forces of the Born charges. A mode's diffusivity sums its couplings to the others by the heat flux, and we gave that sum's delta function a Gaussian's standard deviation of 1.5 meV, which is four spacings of the lower half of the modes. The modes have Bose–Einstein statistics, and the structure is frozen at every temperature. Anharmonicity, the long free paths of sound waves, any electrons' heat and a film's interfaces are left out.", "known_error": "It usually reads low, and it failed its check on films. For about 55 bulk oxide glasses at room temperature, it gave a median 0.8 of the measured value, and 0.65 to 1.1 for eight in ten. About a quarter of those were measured as diffusivities, which we multiplied by our own heat capacities. For 19 oxide and nitride films the median was 0.8 too, but that range was 0.5 to 1.6, and it predicted the changes between one laboratory's films no better than assuming none. In–Zn and In–Ga–Zn oxides read 0.45 to 0.75, and no oxide of Hf or Zr could be checked. Other temperatures are nearly unchecked, and the cold values can be much lower still, as Si₃N₄'s was at 100 K.", "cautions": ["Some of these results are doubtful; see the notes after them."], "at_300_k_w_per_m_k": 1.59, "along_x_y_and_z_at_300_k_w_per_m_k": [1.55, 1.56, 1.66], "by_temperature_w_per_m_k": {"100 K": 0.636, "150 K": 0.999, "200 K": 1.26, "250 K": 1.45, "300 K": 1.59, "400 K": 1.76, "500 K": 1.86, "600 K": 1.92}, "notes_on_the_results": {"cautions": ["In this cell, halving or doubling the Gaussian changes the value at 100 K by 10%."]}}, "dielectric_response": {"method": "Perturbation theory in r²SCAN+rVV10 by our DFT code, on a shifted 2×2×2 mesh, with the ions' part from the harmonic modes at Γ. One soft mode can dominate that part in a cell.", "known_error": "These weren't themselves checked against measurements. In 356 oxide cells both constants were a median 2% above those of a method in VASP, whose static constant erred by about 25% against measured oxides. That one was 1.6 to 1.8 times too high for five of nine films with much La or Zr, and only 0.4 to 0.6 of the four highest measured constants, those of Nb₂O₅, SrTa₂O₆, LaLuO₃ and a bismuth borate.", "electronic_dielectric_constant": 2.82, "static_dielectric_constant": 9.08, "mean_born_charges_e": {"Al": 2.68, "Mg": 2.02, "O": -1.83}}, "run_times": ["r²SCAN+rVV10 relaxation, perturbation theory with a field and Allen–Feldman sums in our DFT code (99 atoms): 358 s on 16 vCPUs (AMD EPYC)."]}